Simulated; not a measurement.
{"formula": "NaLiB2N2H10", "space_group": "P-1", "property": "point defect", "of": {"defect": "Na vacancy"}, "method": {"name": "r²SCAN supercell at one k-point, searched from several starting structures in PBEsol, corrected for its size, and set against HSE06's band edges", "program": "VASP 6.6.1, with our DFT code for the band edges and the permittivity, and pydefect 0.10.1 for the correction"}, "notes": ["Charges from +3 to −1 were calculated, in a supercell of 128 atoms whose images lie 10.0 Å apart. There, at one mean-value k-point, away from Γ, VASP relaxed 16 defect structures with PBEsol, and then, with r²SCAN, the best at each charge that the defect held. A relaxation stops, often at its first step in the second functional, once it is predicted to gain under 4 meV more in the first or 8 meV in the second, and that gain is counted. One that runs out of steps may have up to 50 meV left. The size correction (after Kumagai and Oba) uses a static permittivity of 3.9 to 5.5 by axis.", "Only the nearest neighbours are listed, so longer bonds may be left out.", "The remaining notes are on the crystal's structure and ground state.", "The gap in r²SCAN is typically 20 to 30% too narrow, by our tests."], "caution": "Some of these results are doubtful; see the notes after them.", "structure": {"cell": {"a": 5.056, "b": 7.147, "c": 8.777, "alpha": 102.55, "beta": 101.36, "gamma": 109.6}, "sites": [["Na", "2i", 0.1476, 0.268, 0.4813], ["Li", "2i", 0.4907, 0.061, 0.8697], ["B", "2i", -0.0366, 0.8717, 0.2478], ["B", "2i", 0.3551, 0.6894, 0.6967], ["N", "2i", 0.1078, 0.7573, 0.1429], ["N", "2i", 0.4883, 0.2214, 0.1163], ["H", "2i", 0.0452, 0.9756, 0.7941], ["H", "2i", -0.0232, 0.6825, 0.0262], ["H", "2i", 0.0974, 0.5725, 0.6704], ["H", "2i", 0.1159, 0.9365, 0.3904], ["H", "2i", 0.1325, 0.6419, 0.1868], ["H", "2i", 0.2677, 0.1704, 0.0979], ["H", "2i", 0.2911, 0.2366, 0.7577], ["H", "2i", 0.3625, 0.8316, 0.6373], ["H", "2i", 0.4738, 0.5898, 0.6231], ["H", "2i", 0.5394, 0.341, 0.0678]], "relaxed_in": "r²SCAN", "starting_structure": "a calculated one from the Open Quantum Materials Database"}, "values": {"stable_charges": null, "transition_levels": null, "formation_energy_with_fermi_level_at_valence_band_top_eV": null, "formation_energy_with_fermi_level_in_mid_gap_eV": null}, "ground_state": {"method": "r²SCAN", "program": "our DFT code", "energy_above_hull_meV_per_atom": 34, "magnetic_order": "none"}, "notes_on_the_results": {"notes": ["The band edges are HSE06's, by our DFT code, 5.6 eV apart. Aligned by the mean electrostatic potential, HSE06's valence-band top lies 0.64 eV below r²SCAN's, and its conduction-band bottom 0.32 eV above r²SCAN's, whose gap is 4.59 eV with the supercell's settings. Unless it is said below, a deep level stays put while those edges move, so its depth changes by that edge's shift.", "The defect's levels aren't settled, since at a charge of +3 the whole cell rearranged. Started from the same rearrangement, the perfect supercell gains nothing that matters in PBEsol, so the rearrangement is the defect's own, and reaches too far for this cell.", "The study goes on without counting those runs of the defect, so none of the numbers below is settled. As the Fermi level rises through the gap, the defect's charge goes from +3 to +1, then −1. (+3/+1) lies 0.71 eV above the valence-band top and 4.85 eV below the conduction-band bottom. It takes more than one electron at once (negative U), and there the charge +2 lies 1.43 eV higher. (+1/−1) lies 2.47 eV above the valence-band top and 3.09 eV below the conduction-band bottom. It takes more than one electron at once (negative U), and there the charge 0 lies 0.27 eV higher with its hole self-trapped (and its self-interaction taken out).", "At a charge of +1, one H atom nearby moves 2.0 Å, and then has 1 H at 0.72 Å, while one other H atom moves 1.2 Å. At a charge of +3, one H atom nearby moves 2.7 Å, and then has 1 B at 1.19 Å, while 3 other H atoms move 1.4 to 2.0 Å, and 4 atoms have between them formed 2 H–H bonds of 0.76 to 0.81 Å. At a charge of −1, its 9 nearest H (at first 2.23 to 2.55 Å away) move by up to 0.3 Å outwards.", "Formation energy, not settled: 1.84 eV with the Fermi level in mid-gap (−1.73 eV at the valence-band top and −0.95 eV at the conduction-band bottom), with a chemical potential, counted from the element at 0 K, of −0.72 eV for Na, in equilibrium with solid BN from the Materials Project, solid NH₃ from the Materials Project, solid NaBH₄ from the Materials Project, solid LiNH₂ from the Materials Project and solid Li(NH₃)BH₄ from the Materials Project. By these energies the crystal can't form from H₂ and N₂ at 1000 K and 1 bar (−0.71 eV for H and −1.03 eV for N), so, of the growths that its competing phases allow, the one that needs the least of those gases is taken, whether or not it is the best. Where the energy is below zero, the defect would form until it had moved the Fermi level. These energies put the crystal 34 meV per atom above its competing phases of other formulas, so it is taken as level with them, which narrows the chemical potentials' range or fixes them.", "At a charge of 0 the defect can capture an electron from the conduction-band bottom, which frees 3.36 eV. Its luminescence isn't settled, since its levels aren't, so these numbers are only for information. The atoms then move, by 2.7 amu^½ Å in mass-weighted distance, and give 1.56 eV to phonons, so the emission peaks at 1.80 eV. Of that relaxation, 0.38 eV is the correction for the cell's size, mostly for the ions' polarisation beyond it. The motion and its forces are only those within the cell. By the forces that set off that motion, the phonons' mean energy is 90 meV, and so the Huang–Rhys factor is 17. That makes the band 0.88 eV wide at half its height in the cold, and 0.91 eV at 300 K. The two states' parabolas cross 0.52 eV up, which is the classical barrier to capture without light. Any error in HSE06's gap passes into these energies. This capture is at the level (0/−1), 2.20 eV above the valence-band top and 3.36 eV below the conduction-band bottom. That isn't among the levels above, since the state at a charge of 0 misses being stable by 0.27 eV where it comes nearest. In that state the hole traps itself. 56% of its orbital is on one N, with 27% in all on two H and 9% on one B nearby. The N's 2 bonds to H, of 1.02 Å, hardly change, its bond to B, of 1.56 Å, shortens by 0.09 Å, and its bond to Li, of 2.04 Å, lengthens by 0.86 Å. The N moves 0.46 Å relative to those neighbours.", "At a charge of +3 at least one starting structure didn't settle, or rearranged the whole cell, and is left out.", "These further numbers aren't settled. Another state at a charge of +3 isn't counted, since the whole cell rearranged. If it is counted, then by r²SCAN's own states, at +3, +2, +1, 0 and −1, without the trapped one, (+3/+1) lies 1.00 eV above the valence-band top.", "The remaining notes are on the crystal's structure and ground state.", "Learned potentials relaxed some other structures of this formula and put them higher, and DFT didn't calculate them, so one may still be lower."], "on_the_method": {"known_error": "This sort of defect wasn't checked systematically, but donors' levels deeper than 0.1 eV were 0.4 eV from measured ones on average, and anion vacancies' 0.6 eV; formation energies were 0.5 eV off for Schottky and Frenkel pairs, nearly all in halides, and a like calculation of neutral oxygen vacancies was 0.8 eV off."}}, "run_times": {"this_property": ["Our DFT code, r²SCAN single point (32 atoms, 48 k-points): 3 s on 16 vCPUs (AMD EPYC).", "Our DFT code, HSE06 single point with band energies (32 atoms, 24 k-points, bands at 1 k-point): 50 s on 16 vCPUs (Intel Xeon).", "Our DFT code, r²SCAN single point with band energies (32 atoms, 72 k-points, bands at 4 k-points): 7 s on 16 vCPUs (Intel Xeon).", "Our DFT code, r²SCAN DFPT Γ-point phonons, permittivity and Born charges with their ground state (32 atoms, 48 k-points, further k-points of its own for the field's response): 49 s on 16 vCPUs (AMD EPYC).", "pydefect, finite-size charge corrections, 35 runs: 2 to 8 s each on 4 vCPUs, summing to 1.7 min.", "Its runs, timed or not, include those on the perfect crystal, and any on an element, but not those behind its hull of competing phases."]}}